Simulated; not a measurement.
{"formula": "Sr3Pb3SnS8", "space_group": "R-3m", "property": "effective masses", "method": {"name": "r²SCAN+rVV10 without spin–orbit coupling or phonons, as the bare bands' conductivity masses, averaged over each edge's carriers at 300 K", "program": "The DFT code and BoltzTraP2 26.3.1", "known_error": "In our tests against HSE06 with spin–orbit coupling, r²SCAN's mean masses were 8% off for the electrons of 12 semiconductors and 13% off for the holes of nine, which were mostly too light."}, "notes": ["A carrier's mass is the harmonic mean over directions.", "The distance to the next band is the least at one k-point, among the states within 0.1 eV of the edge.", "Spin–orbit coupling on its heavy atoms can change the masses markedly.", "Coordinates of k are in the reciprocal axes of the conventional cell."], "caution": "The crystal's structure or ground state is in some doubt; see the notes after the results.", "structure": {"cell": {"a": 8.403, "c": 20.496}, "sites": [["Sr", "9d", 0.5, 0, 0.5], ["Pb", "9e", 0.5, 0, 0], ["Sn", "3b", 0, 0, 0.5], ["S", "6c", 0, 0, 0.2488], ["S", "18h", 0.1465, 0.8535, 0.5733]], "relaxed_in": "r²SCAN+rVV10", "starting_structure": "a calculated one from the Alexandria database"}, "values": {"electron_mass_mₑ": 0.49, "electron_masses_by_direction_mₑ": {"in the ab plane": 0.43, "along c": 0.68}, "electron_density_of_states_mass_mₑ": 0.49, "effective_density_of_conduction_states_at_300_K_per_cm3": 8.5e+18, "conduction_bottom_at": "Γ", "distance_to_the_next_conduction_band_eV": 1.49, "hole_mass_mₑ": 0.58, "hole_masses_by_direction_mₑ": {"in the ab plane": 0.74, "along c": 0.4}, "hole_density_of_states_mass_mₑ": 0.56, "effective_density_of_valence_states_at_300_K_per_cm3": 1e+19, "valence_top_at": "zone-boundary point k = (0, 0, 1.5)", "distance_to_the_next_valence_band_eV": 0.23}, "ground_state": {"method": "r²SCAN+rVV10", "program": "dft", "energy_above_hull_meV_per_atom": 52, "magnetic_order": "none"}, "notes_on_the_results": {"notes": ["The remaining notes are on the crystal's structure and ground state.", "Spin–orbit coupling narrows the gap in r²SCAN+rVV10 little, if at all. In our tests on such compounds of Pb, Bi or Po, that gap was typically 20 to 30% narrower than HSE06's, which may itself be too wide."]}, "run_times": {"this_property": ["r²SCAN+rVV10 single point with band energies, 6 runs (15 atoms, 4×4×4 k-mesh): from 9 s (bands at 19 k-points) to 41 s (bands at 320 k-points) on 16 vCPUs (Intel Xeon), summing to 2.1 min.", "BoltzTraP2, band interpolation and Boltzmann transport (15 atoms, 4 bands, 309 irreducible k-points): 5 s on 4 vCPUs (AMD EPYC).", "Together these used 34 vCPU-minutes."]}}